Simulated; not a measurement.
{"title": "Selective deposition: a molecule's loss from a full layer of Hhfac [hexafluoroacetylacetone (enol)] on amorphous Si₃N₄ with 4.3 NH₂ and 4.3 NH per nm², by H₂O [water]", "notation": "A star marks what is bound to the surface. Where an atom or a bond is called the face's, it may be the layer's.", "scope": "Only a few sorts of loss were searched, and “the by-product” is whatever leaves the layer. No other isomer of what leaves was searched.", "series": [{"series": "Selective deposition: a molecule's loss from a layer of Hhfac [hexafluoroacetylacetone (enol)] on each surface, by H₂O [water]", "what_changes": "the surface"}, {"series": "Selective deposition: a molecule's loss from a layer of each inhibitor on amorphous Si₃N₄ with 4.3 NH₂ and 4.3 NH per nm², by H₂O [water]", "what_changes": "the inhibitor"}, {"series": "Selective deposition: a molecule's loss from a layer of Hhfac [hexafluoroacetylacetone (enol)] on amorphous Si₃N₄ with 4.3 NH₂ and 4.3 NH per nm², by each co-reactant", "what_changes": "the co-reactant"}], "method": {"slab": "The slab was cut from a glass that learned NEP potentials quenched from the melt, and that r²SCAN+rVV10 relaxed to zero stress. Its lower part is held, and the cut bonds there are capped with H. The learned PET-MAD-S 1.6 annealed both the glass and the slab's top, and r²SCAN+rVV10 then chose among several forms. It carries a layer of C₅HO₂F₆ from Hhfac, held by O–Si bonds, in place of some of the face's NH₂ (Hhfac + NH₂* → C₅HO₂F₆* + NH₃), with 2 in the cell, or 1.7 per nm². Learned potentials proposed that packing, and it's full by our own criterion. For each sort of loss up to three molecules were tried, from the half that the potential finds better held (or the nearest pairs, for a disulfide), and the easiest is given. A weaker one may go sooner, and the last ones later. For this record DFT relaxed all but the 39 held atoms of the slab's 127 (Si₃₁C₁₀H₂₆N₄₄O₄F₁₂), in a periodic cell of 10.73 by 10.87 Å at 87° (1.16 nm²) that is 27.5 Å high.", "dft": "Plane-wave PAW DFT, with a cutoff of 570 eV (around which the plane waves fade out), the Γ point alone, Gaussian smearing of 0.01 eV and a dipole correction. Each gas is one molecule in a box, at the same cutoff. Structures were converged on r²SCAN+rVV10's own forces, to 0.03 eV/Å unless a doubt says otherwise, by our optimiser, in which a learned potential only chooses the next point. Each energy is then a single point with a search for lower electronic states, magnetic ones included. The values in HSE06-D3(BJ), optB88-vdW, rev-vdW-DF2 and ωB97M-V are such single points on r²SCAN+rVV10's structures, and not those methods' own minima or saddles.", "search_for_poses": "The bound state is the lowest unreacted one that the searches for reactions met, so only places near the reacting sites were tried.", "search_for_reactions": "The sorts of reaction were chosen by rule, from the molecule's groups and the face's sites. Each was searched with the potential PET-MAD (PET-MAD-S 1.6, learned from r²SCAN without spin), with D3(BJ) added, from many docked starts at a few sites of each kind, by climbing from half-made bonds and by driving them. DFT followed the likeliest paths of the likeliest sorts, going by their tops and by how firmly their products are held. A product is its own path's, and a lower one may lie at another site. A saddle has a negative curvature in DFT, and was followed down on both sides. No barrier was searched for between the gas, the bound state and a path's own start. A lower path, or another reaction altogether, may exist.", "warnings": "The optimiser's points go through the program's interface for dynamics, which can warn of a trajectory's energy whenever the search jumps to an unrelated structure. A real change of electronic state at a given structure shows against its single point, and is then listed as a doubt.", "states": "All of these are r²SCAN+rVV10's, unless a key names another method. An atom's number is its place in the cell, and a bonded neighbour is any atom within about 1.3 times the sum of the covalent radii, which at a saddle can be a mere contact. Energies count from the surface before the step, with any arriving gas far away. An imaginary wavenumber is from DFT's curvature along a direction that the optimiser's model gave, so its size is a lower limit. A slab's gap and edges are those of the whole thin slab at its k-points, surface states and underside included, so they aren't the material's own. Where a molecule has no bound empty level, its LUMO is a state of its box. The dipole is the whole cell's, and is positive where its positive end is on top. Lists of vibrations hold the other atoms still, and so can give a smaller imaginary one. Positions are those of the molecule and the atoms that hold it, with the vacuum along +z."}, "known_errors": ["This method's transition states missed our check against measurements: r²SCAN+rVV10 put 18 of 19, mostly of small molecules on silicon and metals, lower against the gas than experiments do, and was off by 0.38 eV on average (76% of their mean size, or 3.7 decades in a rate at 250 °C), and rev-vdW-DF2 by 0.30 eV (59%). A second check judged r²SCAN+rVV10's mean errors by pass marks that we fixed beforehand. Its measurements are mostly of small molecules, and its desorptions mostly of weakly bound ones, near 200 K. The 55 free-energy barriers to desorption from metals were 22% off, mostly too high, which passes, but is no better than guessing one value for all (rev-vdW-DF2 was 30% off, mostly too low, and misses). Without Au and Ag r²SCAN+rVV10's error is 32%, which would miss. The 31 on bare oxides and graphite were 18% off, which passes (rev-vdW-DF2 was 29% off, and misses). The 20 prefactors of desorption were 1.5 decades off, mostly too high, which only just passes, but is no better than guessing one value for all. The 16 free-energy barriers to a first reaction on metals were 26% off, mostly too low, which misses (rev-vdW-DF2 was 26% off, mostly too low, and misses). The 14 free-energy barriers to a layer's decomposition on metals were 51% off, mostly too high, which misses, and is no better than guessing one value for all (rev-vdW-DF2 was 50% off, and misses). The worst was four times too high, in a perfect layer that left its fragments no free site, and 3 more layers gave no value. The 10 chances that a precursor reacts at a collision were 4.2 decades off, too high in 8, which misses, and is no better than guessing one value for all (rev-vdW-DF2 was 4.0 decades off, too high in 8, and misses). About half of those references are our estimates from the dose that saturates a face, whereas the calculation is for its best site. The 12 chances that H₂ or CH₄ reacts at a collision with a metal were 1.6 decades off, too high in 12, which passes (rev-vdW-DF2 was 1.0 decades off, too high in 10, and passes). The 43 full layers' densities were 27% off, which misses. On metals the outcome was right for 42 of 43 molecules that react on heating, and 18 of 27 that leave whole, which misses. Another 5 of its slowest cases hadn't ended. No rate was checked for a precursor of Mo, Ru or Hf, on a native oxide, or for any precursor on a layer.", "Outside the rates, energies are electronic ones, extrapolated to no smearing, with no zero-point, thermal or entropy terms and no spin–orbit coupling. They hold for this slab and coverage, and the slab's size wasn't varied for this case.", "The layer is one small, perfect patch, and its neighbours' rearranging adds noise to every energy. A molecule beside a gap, a step or an earlier loss may go much sooner. One that has made further bonds to the face or to its neighbours, which this layer leaves out, may go much later.", "These are calculated steps on ideal slabs, and no forecast of whether or where a film grows, even where the methods agree. A rule that we built on such steps called 22 of 50 published cases of selective deposition rightly (44%), where always saying “no selectivity” gets 25.", "The Si₃N₄ slab isn't in its lowest form. The values here count from the slab as it was prepared, unless they say otherwise."], "doubts": ["This is one patch of 1.2 nm² of one glass, whose sites differ from each other and from other patches'. Its top has tetrahedra that share an edge, which may be unusually reactive."], "binding": {"value": {"quantity": "adsorption energy, which is negative where it binds. With its sign turned it's the barrier to desorption, if none lies in the way of adsorption", "eV": {"r²SCAN+rVV10": -0.37, "HSE06-D3(BJ)": -0.29, "optB88-vdW": -0.34, "rev-vdW-DF2": -0.3, "ωB97M-V": -0.32}, "agreement": "The slab's 5 methods with dispersion agree on the sign, and span 0.08 eV, or 22% of r²SCAN+rVV10's value."}, "held_by": "1 hydrogen bond between its H and the face's N and 1 hydrogen bond between its O and the face's H", "shortest_distances_Å": {"its H to the face's N": 2.25, "its O to the face's H": 2.2}, "states": {"the surface alone": {"bonded_neighbours_Å": {"H87": "N68 1.01", "N94": "H96 1.01, H95 1.01, Si62 1.70"}, "bader_charges_e": {"H87": 0.41, "N94": -1.64}, "gap_eV": {"r²SCAN+rVV10": 1.54, "HSE06-D3(BJ)": 2.56}, "band_edges_from_the_vacuum_eV": {"r²SCAN+rVV10": {"highest_filled": -5.4, "lowest_empty": -3.86}, "HSE06-D3(BJ)": {"highest_filled": -6.0, "lowest_empty": -3.44}}, "dipole_e_Å": -0.05}, "the free molecule": {"bonded_neighbours_Å": {"O128": "H129 0.96, H130 0.96", "H130": "O128 0.96"}, "bader_charges_e": {"O128": -1.14, "H130": 0.57}, "homo_lumo_gap_eV": {"r²SCAN+rVV10": 7.22, "HSE06-D3(BJ)": 7.97}}, "the bound molecule": {"bonded_neighbours_Å": {"H87": "N68 1.01", "N94": "H96 1.01, H95 1.01, Si62 1.71", "O128": "H129 0.96, H130 0.97", "H130": "O128 0.97"}, "bader_charges_e": {"H87": 0.43, "N94": -1.63, "O128": -1.18, "H130": 0.59, "sum over the atoms from the gas": -0.01}, "gap_eV": {"r²SCAN+rVV10": 1.49, "HSE06-D3(BJ)": 2.51}, "dipole_e_Å": -0.01}}, "vibrations": {"method": "r²SCAN+rVV10, harmonic, with imaginary wavenumbers written as negative", "moving_atoms": "H3O", "zero_point_energy_less_the_reactants_eV": 0.08, "wavenumbers_per_cm": [3854, 3617, 3412, 1646, 1107, 598, 554, 367, 242, 154, 101, 66]}, "positions_Å": "Si62 6.47 1.76 12.55; N68 7.41 0.38 12.89; H87 7.26 -0.17 13.72; N94 6.22 2.72 13.95; H95 5.30 2.85 14.35; H96 6.92 3.37 14.27; O128 5.74 -0.10 15.30; H129 5.92 -0.25 16.23; H130 5.94 0.84 15.15"}, "reactions": [{"sort": "the group's replacement by the co-reactant", "equation": "C₅HF₆O₂* + H₂O → Hhfac + OH*", "reacting_bonds": {"where_the_path's_search_began": "at a Si atom bonded to three N and one O, for the first molecule that was tried", "bonds_to_form": ["H129–O100", "O128–Si71"], "bonds_to_break": ["O128–H129", "O104–Si71"]}, "outcome": "One saddle was found on the path.", "values": [{"quantity": "barrier, from the bound molecule to the highest saddle", "eV": {"r²SCAN+rVV10": 1.12, "HSE06-D3(BJ)": 1.18, "optB88-vdW": 1.12, "rev-vdW-DF2": 1.06, "ωB97M-V": 1.29}, "agreement": "The slab's 5 methods with dispersion span 0.23 eV, or 21% of r²SCAN+rVV10's value."}, {"quantity": "energy of the highest saddle, from the reactants apart", "eV": {"r²SCAN+rVV10": 0.75, "HSE06-D3(BJ)": 0.89, "optB88-vdW": 0.78, "rev-vdW-DF2": 0.77, "ωB97M-V": 0.97}, "agreement": "The slab's 5 methods with dispersion agree on the sign, and span 0.22 eV, or 29% of r²SCAN+rVV10's value."}, {"quantity": "reaction energy with all the products on the surface, from the reactants apart", "eV": {"r²SCAN+rVV10": -0.73, "HSE06-D3(BJ)": -0.61, "optB88-vdW": -0.66, "rev-vdW-DF2": -0.64, "ωB97M-V": -0.57}, "agreement": "The slab's 5 methods with dispersion agree on the sign, and span 0.16 eV, or 22% of r²SCAN+rVV10's value."}, {"quantity": "reaction energy with the by-product in the gas, from the reactants apart", "eV": {"r²SCAN+rVV10": 0.18, "HSE06-D3(BJ)": 0.17, "optB88-vdW": 0.4, "rev-vdW-DF2": 0.11, "ωB97M-V": 0.4}, "agreement": "The slab's 5 methods with dispersion agree on the sign, and span 0.29 eV, or 161% of r²SCAN+rVV10's value."}, {"quantity": "desorption energy of the by-product, which includes the surface's relaxation afterwards, with no barrier searched for", "eV": {"r²SCAN+rVV10": 0.91, "HSE06-D3(BJ)": 0.78, "optB88-vdW": 1.06, "rev-vdW-DF2": 0.75, "ωB97M-V": 0.97}, "agreement": "The slab's 5 methods with dispersion agree on the sign, and span 0.31 eV, or 34% of r²SCAN+rVV10's value."}], "states": [{"state": "the path's start", "is": "a minimum", "energy_eV": -0.22, "lengths_Å": {"H129–O100": 1.83, "O128–Si71": 3.69, "O128–H129": 0.97, "O104–Si71": 1.7}}, {"state": "the saddle", "is": "a saddle", "energy_eV": 0.75, "lengths_Å": {"H129–O100": 1.5, "O128–Si71": 2.08, "O128–H129": 1.02, "O104–Si71": 1.77}, "angles_deg": {"O128–H129–O100": 174, "H129–O128–Si71": 106, "O104–Si71–O128": 78}, "imaginary_wavenumber_per_cm": 46, "bonded_neighbours_Å": {"Si71": "N70 1.76, N66 1.79, N58 1.87, O104 1.77, O128 2.08", "O100": "C101 1.23", "O104": "C103 1.29, Si71 1.77", "O128": "H130 0.97, H129 1.02, Si71 2.08", "H129": "O128 1.02"}, "bader_charges_e": {"Si71": 3.2, "O100": -1.17, "O104": -1.36, "O128": -1.28, "H129": 0.65}, "gap_eV": {"r²SCAN+rVV10": 1.48, "HSE06-D3(BJ)": 2.49}, "dipole_e_Å": -0.08}, {"state": "the path's end", "is": "a minimum", "energy_eV": -0.73, "lengths_Å": {"H129–O100": 0.99, "O128–Si71": 1.65, "O128–H129": 1.9, "O104–Si71": 4.05}, "bonded_neighbours_Å": {"Si71": "O128 1.65, N66 1.74, N70 1.77, N58 1.80", "O100": "H129 0.99, C101 1.30", "O104": "C103 1.22", "O128": "H130 0.97, Si71 1.65", "H129": "O100 0.99"}, "bader_charges_e": {"Si71": 3.21, "O100": -1.18, "O104": -1.16, "O128": -1.46, "H129": 0.68}, "gap_eV": {"r²SCAN+rVV10": 1.39, "HSE06-D3(BJ)": 2.4}, "dipole_e_Å": -0.01}, {"state": "the surface after the step", "is": "a minimum", "lengths_Å": {"O128–Si71": 1.63}, "bonded_neighbours_Å": {"Si71": "O128 1.63, N66 1.75, N70 1.78, N58 1.81", "O128": "H130 0.97, Si71 1.63"}, "bader_charges_e": {"Si71": 3.21, "O128": -1.46}, "gap_eV": {"r²SCAN+rVV10": 1.39, "HSE06-D3(BJ)": 2.41}, "band_edges_from_the_vacuum_eV": {"r²SCAN+rVV10": {"highest_filled": -5.31, "lowest_empty": -3.91}, "HSE06-D3(BJ)": {"highest_filled": -5.92, "lowest_empty": -3.51}}, "dipole_e_Å": 0.01}, {"state": "the leaving gas", "is": "a molecule of C₅H₂O₂F₆", "lengths_Å": {"H129–O100": 1.02}, "bonded_neighbours_Å": {"O100": "H129 1.02, C101 1.30", "O104": "C103 1.24", "H129": "O100 1.02"}, "bader_charges_e": {"O100": -1.16, "O104": -1.15, "H129": 0.65}, "homo_lumo_gap_eV": {"r²SCAN+rVV10": 3.71, "HSE06-D3(BJ)": 4.61}}], "vibrations_at_its_top": {"method": "r²SCAN+rVV10, harmonic, with imaginary wavenumbers written as negative", "moving_atoms": "C5H5F6NO3Si", "zero_point_energy_less_the_reactants_eV": 0.11, "wavenumbers_per_cm": [3734, 3461, 3442, 3192, 2764, 1692, 1673, 1592, 1514, 1300, 1286, 1205, 1184, 1178, 1170, 1159, 1123, 1109, 1058, 1028, 920, 842, 836, 827, 822, 781, 756, 741, 734, 713, 679, 626, 610, 571, 547, 528, 519, 511, 490, 477, 461, 414, 409, 388, 340, 325, 291, 280, 260, 243, 229, 186, 160, 131, 110, 102, 83, 65, 53, 50, 43, 26, -41]}, "positions_Å": {"the saddle": "N58 -0.20 1.37 12.29; N66 2.18 2.69 12.56; N70 2.38 -0.07 13.33; Si71 1.33 1.35 13.38; O100 3.46 0.15 16.08; C101 2.59 -0.51 16.64; C102 1.17 -0.42 16.60; C103 0.25 0.25 15.82; O104 0.28 0.96 14.75; C105 -1.22 0.14 16.30; F106 -1.75 1.37 16.42; F107 -1.36 -0.47 17.48; F108 -1.96 -0.53 15.41; C109 3.09 -1.56 17.67; F110 4.40 -1.77 17.56; F111 2.84 -1.13 18.92; F112 2.46 -2.74 17.52; H113 0.70 -1.01 17.37; O128 2.38 2.14 14.98; H129 2.87 1.36 15.41; H130 3.04 2.67 14.50", "the surface after the step": "N58 -0.21 1.35 12.27; N66 2.25 2.71 12.56; N70 2.36 -0.02 13.32; Si71 1.30 1.41 13.25; O128 0.90 1.82 14.78; H130 1.01 2.77 14.94"}}], "rates": {"about": "Rates are by transition-state theory, from each named method's energies on r²SCAN+rVV10's structures, with a value for each temperature. The spread is the range of the methods' logarithms. rev-vdW-DF2 and optB88-vdW are close kin, so their agreement shows little. Gases are ideal, with their translation, rigid rotation, symmetry number and spin. Calculated vibrations are r²SCAN+rVV10's harmonic ones, of the whole molecule and of the surface's light atoms that it engages. A small imaginary one counts as real, and any under 50 cm⁻¹ is raised to that. Every site is taken to cover 0.2 nm², to match the calculated one, to ignore its neighbours and to trap each molecule that strikes it while it's empty. Desorption follows from that by detailed balance. “At once” marks a constant over kT/h, about 10¹³ s⁻¹, where this theory fails and no spread is given. A reaction's rate is how fast an unreacted site is converted for good, if that were its only reaction. A layer's group that leaves as a molecule counts as lost only once it's in the gas. The rate includes the wait for a molecule, so it can't exceed the collisions, and methods that all reach that limit may still differ on the barrier. Tunnelling, other conformers and a weakly bound molecule's free gliding are left out, so the spread isn't the whole error. These are single steps on an ideal face, and not rates of growth.", "celsius": [150, 250, 350, 450], "gas_pressure_Pa": 10, "log10_collisions_with_a_site_per_second": [4.8, 4.7, 4.7, 4.7], "the_whole_molecule": {"vibrations": "calculated", "entropy_of_adsorption_J_per_mol_K_at_250_C_and_1_bar": -126, "desorption": {"log10_prefactor_per_second_at_250_C": 15.1, "arrhenius_activation_energy_eV_at_250_C": {"r²SCAN+rVV10": 0.26, "optB88-vdW": 0.23}, "log10_rate_constant_per_second": {"r²SCAN+rVV10": [12.0, 12.6, 13.0, "at once"], "rev-vdW-DF2": [12.9, "at once", "at once", "at once"], "optB88-vdW": [12.4, 12.9, "at once", "at once"], "HSE06-D3(BJ)": ["at once", "at once", "at once", "at once"], "ωB97M-V": [12.6, "at once", "at once", "at once"]}}, "log10_share_of_sites_taken_if_it_did_not_react": {"r²SCAN+rVV10": [-7.3, -7.9, -8.3, -8.6], "rev-vdW-DF2": [-8.2, -8.6, -8.9, -9.1], "optB88-vdW": [-7.6, -8.2, -8.6, -8.8], "HSE06-D3(BJ)": [-8.2, -8.7, -9.0, -9.2], "ωB97M-V": [-7.8, -8.4, -8.7, -9.0], "spread": [0.9, 0.8, 0.7, 0.6]}}, "reactions": [{"equation": "C₅HF₆O₂* + H₂O → Hhfac + OH*", "vibrations": "calculated", "over_its_transition_state_from_the_bound_molecule": {"log10_prefactor_per_second_at_250_C": 10.4, "arrhenius_activation_energy_eV_at_250_C": {"r²SCAN+rVV10": 1.1, "rev-vdW-DF2": 1.04, "optB88-vdW": 1.1, "HSE06-D3(BJ)": 1.16, "ωB97M-V": 1.27}, "log10_rate_constant_per_second": {"r²SCAN+rVV10": [-2.7, -0.1, 1.5, 2.8], "rev-vdW-DF2": [-1.9, 0.4, 2.0, 3.2], "optB88-vdW": [-2.7, -0.2, 1.5, 2.8], "HSE06-D3(BJ)": [-3.4, -0.7, 1.1, 2.4], "ωB97M-V": [-4.6, -1.7, 0.2, 1.6], "spread": [2.7, 2.1, 1.8, 1.6]}}, "log10_reverse_rate_constant_per_second": {"r²SCAN+rVV10": [-6.1, -2.8, -0.5, 1.1], "rev-vdW-DF2": [-5.3, -2.2, 0.0, 1.6], "optB88-vdW": [-5.7, -2.4, -0.2, 1.4], "HSE06-D3(BJ)": [-6.5, -3.1, -0.8, 0.9], "ωB97M-V": [-6.9, -3.4, -1.1, 0.7], "spread": [1.6, 1.2, 1.1, 0.9]}, "desorption_of_its_by_product": {"log10_prefactor_per_second_at_250_C": 17.2, "arrhenius_activation_energy_eV_at_250_C": {"r²SCAN+rVV10": 0.78, "rev-vdW-DF2": 0.63, "optB88-vdW": 0.94, "HSE06-D3(BJ)": 0.66, "ωB97M-V": 0.85}, "log10_rate_constant_per_second": {"r²SCAN+rVV10": [7.9, 9.7, 10.9, 11.7], "rev-vdW-DF2": [9.7, 11.2, 12.1, 12.8], "optB88-vdW": [6.0, 8.2, 9.6, 10.6], "HSE06-D3(BJ)": [9.3, 10.9, 11.9, 12.6], "ωB97M-V": [7.1, 9.1, 10.3, 11.3], "spread": [3.7, 3.0, 2.5, 2.2]}}, "log10_chance_that_a_colliding_molecule_reacts_before_it_leaves": {"r²SCAN+rVV10": [-14.7, -12.8, -11.5, -10.5], "rev-vdW-DF2": [-14.9, -12.9, -11.6, -10.6], "optB88-vdW": [-15.1, -13.1, -11.7, -10.7], "HSE06-D3(BJ)": [-16.4, -14.1, -12.6, -11.5], "ωB97M-V": [-17.3, -14.9, -13.2, -12.0], "spread": [2.6, 2.1, 1.7, 1.5]}, "log10_rate_per_site_per_second": {"r²SCAN+rVV10": [-9.9, -8.1, -6.8, -5.8], "rev-vdW-DF2": [-10.1, -8.2, -6.9, -5.9], "optB88-vdW": [-10.3, -8.3, -7.0, -6.1], "HSE06-D3(BJ)": [-11.6, -9.4, -7.9, -6.8], "ωB97M-V": [-12.5, -10.1, -8.5, -7.3], "spread": [2.6, 2.0, 1.7, 1.5]}}]}, "run_times": ["r²SCAN+rVV10 relaxation, with the learned potential PET-MAD choosing the steps, 6 runs (115 to 130 atoms): 34 to 129 s each on 16 vCPUs (AMD EPYC).", "r²SCAN+rVV10 single point, with a search for lower electronic states, 9 runs (115 to 130 atoms): 75 to 302 s each on 16 vCPUs (AMD EPYC, Intel Xeon).", "r²SCAN+rVV10 relaxation of a molecule in the DFT code, with the learned potential PET-MAD choosing the steps, 2 runs (3 to 15 atoms): 14 to 63 s each on 8 vCPUs (AMD EPYC, Intel Xeon).", "r²SCAN+rVV10 single point of a molecule in the DFT code, with a search for lower electronic states, 2 runs (3 to 15 atoms): 15 to 89 s each on 8 vCPUs (AMD EPYC, Intel Xeon).", "search for the step's paths with the learned potential PET-MAD and D3(BJ) (130 atoms): 5,711 s on 32 vCPUs (AMD EPYC).", "r²SCAN+rVV10 search for saddles and their ends in the DFT code, with the learned potential PET-MAD choosing the steps (130 atoms): 725 s on 16 vCPUs (AMD EPYC).", "anneals by molecular dynamics, and relaxations with a learned potential, and not DFT (115 atoms): 44 s on one shared H100.", "rev-vdW-DF2 single point of a molecule in the DFT code, with a search for lower electronic states, 2 runs (3 to 15 atoms): 12 to 38 s each on 8 vCPUs (AMD EPYC).", "optB88-vdW single point of a molecule in the DFT code, with a search for lower electronic states, 2 runs (3 to 15 atoms): 11 to 74 s each on 8 vCPUs (AMD EPYC, Intel Xeon).", "HSE06-D3(BJ) single point of a molecule in the DFT code, with a search for lower electronic states (3 atoms): 21 s on 8 vCPUs (AMD EPYC).", "ωB97M-V single point of a molecule in the DFT code, with a search for lower electronic states (3 atoms): 52 s on 8 vCPUs (AMD EPYC).", "HSE06-D3(BJ) single point of a molecule in the DFT code, with a search for lower electronic states (15 atoms): 10 s on one H200.", "ωB97M-V single point of a molecule in the DFT code, with a search for lower electronic states (15 atoms): 18 s on one H200.", "rev-vdW-DF2 single point, with a search for lower electronic states (127 atoms): 66 s on 16 vCPUs (AMD EPYC).", "optB88-vdW single point, with a search for lower electronic states (127 atoms): 50 s on 16 vCPUs (AMD EPYC).", "HSE06-D3(BJ) single point, with a search for lower electronic states (127 atoms): 16 s on one H200.", "ωB97M-V single point, with a search for lower electronic states (127 atoms): 37 s on one H200.", "rev-vdW-DF2 single points on 4 structures in the DFT code, with a search for lower electronic states (130 atoms): 227 s on 16 vCPUs (AMD EPYC).", "optB88-vdW single points on 4 structures in the DFT code, with a search for lower electronic states (130 atoms): 184 s on 16 vCPUs (AMD EPYC).", "HSE06-D3(BJ) single points on 4 structures in the DFT code, with a search for lower electronic states (130 atoms): 48 s on one H200.", "ωB97M-V single points on 4 structures in the DFT code, with a search for lower electronic states (130 atoms): 103 s on one H200.", "r²SCAN+rVV10 force constants by finite differences in the DFT code, 13 runs (115 to 130 atoms): 50 to 702 s each on 16 vCPUs (AMD EPYC, Intel Xeon).", "r²SCAN+rVV10 force constants by finite differences in the DFT code, 2 runs (3 to 15 atoms): 36 to 812 s each on 8 vCPUs (AMD EPYC, Intel Xeon)."]}